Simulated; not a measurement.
{"formula": "Na2Ca3US6", "space_group": "C2/m", "property": "electric field gradients and quadrupole couplings", "method": {"name": "r²SCAN", "program": "dft", "known_error": "In our tests on 74 crystals, none a known magnet or with a U, 83 quadrupole couplings lay typically 10% from the measured ones, but small ones can be far off, and in four salts with nearly degenerate d orbitals Fe's Mössbauer splittings were mostly 1.6 to 3 times too large."}, "notes": ["The gradients are for atoms at rest. Vzz is the tensor's principal value of largest size. A coupling is the size of eQVzz/h, for the isotope's tabulated quadrupole moment Q (Stone, IAEA, INDC(NDS)-0833, 2021). A site's number counts its element's sites in the structure's order.", "Spin–orbit coupling is left out, which can move the gradients at and beside U. In our tests it moved some heavy elements' by next to nothing, and Bi's in Bi₂Se₃ by over half.", "The gradients are those of the magnetic state, whose order, uneven filling of the orbitals or slight distortion can give a site a gradient or an asymmetry that the structure's symmetry forbids. Where it makes a site's atoms differ, the largest is given. An NQR line leaves out the hyperfine field of that order, which would split it.", "The remaining notes are on the crystal's structure and ground state.", "A partly filled 5f shell has several states in r²SCAN, and a calculation can end in one that is up to 0.1 eV per atom above the lowest, with another gap and another ranking of the magnetic orders.", "The ground state's moments on uranium are the spins alone, without the orbital moments that spin–orbit coupling brings. The real moments on uranium, and their order, may be quite different, or they may vanish.", "r²SCAN puts the filled 5f levels of uranium too high and the empty ones too low, so the real gap may be much wider than r²SCAN's.", "r²SCAN can choose the wrong magnetic order, or give one to a crystal that really has none."], "values": {"sites": {"Na": {"Vzz_1e21_V_per_m2": 0.107, "asymmetry": 0.16, "Vzz_axis": "at 57° to its shortest bond (to S)", "isotope": "23Na", "quadrupole_coupling_size_MHz": 0.27, "highest_NQR_line_MHz": 0.136}, "Ca1": {"Vzz_1e21_V_per_m2": 2.73, "asymmetry": 0.29, "isotope": "43Ca", "quadrupole_coupling_size_MHz": 2.69, "highest_NQR_line_MHz": 0.573}, "Ca2": {"Vzz_1e21_V_per_m2": -1.21, "asymmetry": 0.32, "isotope": "43Ca", "quadrupole_coupling_size_MHz": 1.19, "highest_NQR_line_MHz": 0.253}, "U": {"Vzz_1e21_V_per_m2": null}, "S1": {"Vzz_1e21_V_per_m2": -0.64, "asymmetry": 0.56, "isotope": "33S", "quadrupole_coupling_size_MHz": 1.08, "highest_NQR_line_MHz": 0.568}, "S2": {"Vzz_1e21_V_per_m2": 0.89, "asymmetry": 0.64, "isotope": "33S", "quadrupole_coupling_size_MHz": 1.5, "highest_NQR_line_MHz": 0.801}}}, "structure": {"cell": {"a": 6.998, "b": 12.066, "c": 6.922, "beta": 109.45}, "sites": [["Na", "4g", 0, 0.1665, 0], ["Ca", "2c", 0, 0, 0.5], ["Ca", "4h", 0, 0.3292, 0.5], ["U", "2b", 0, 0.5, 0], ["S", "4i", 0.2681, 0, 0.2454], ["S", "8j", 0.2431, 0.3415, 0.2515]], "relaxed_in": "r²SCAN", "starting_structure": "a calculated one from the Alexandria database"}, "ground_state": {"method": "r²SCAN", "program": "dft", "energy_above_hull_meV_per_atom": 17, "magnetic_order": "antiferromagnetic"}, "notes_on_the_results": {"notes": ["In 10²¹ V/m², Vzz comes out as +9.37 (asymmetry 0.45) at U. That isn't given as a value, since the f shell may be partly filled, and this calculation can't be relied on for which of its orbitals are filled."]}, "run_times": {"this_property": ["r²SCAN single point with electric field gradients (24 atoms, 80 k-points, spin-polarised): 48 s on 16 vCPUs (AMD EPYC)."]}}